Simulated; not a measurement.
{"formula": "BaIrO3", "space_group": "Pm-3m", "property": "the elastic constants, and the bulk, shear and Young's moduli, in a hybrid", "method": {"name": "small strains in a hybrid, starting from the crystal as relaxed in r²SCAN0", "program": "dft", "run_in": "r²SCAN0", "as_run": ["There are no elastic constants in r²SCAN0. It has moments and next to no gap there, and r²SCAN doesn't end in one state on the two k-meshes, so it can't correct for the coarse one."], "in_general": "The crystal is strained slightly along each independent direction, in the hybrid that relaxed it and its own magnetic order. Each cell's atoms are relaxed on a coarse k-mesh, and r²SCAN's change of stress on a fine one corrects for that, except in a magnetic or correlated insulator, or where a strain nearly closes r²SCAN's gap. The moduli are Hill's means at 0 K. The DFT code relaxes the crystal and each strained cell's atoms, and gives the stresses. Our own scripts combine them and fit the constants."}, "values": {"bulk_modulus_in_GPa": null, "shear_modulus_in_GPa": null, "Young's_modulus_in_GPa": null}, "structure": {"cell": {"a": 4.001}, "sites": [["Ba", "1a", 0, 0, 0], ["Ir", "1b", 0.5, 0.5, 0.5], ["O", "3c", 0, 0.5, 0.5]], "relaxed_in": "r²SCAN0", "starting_structure": "a calculated one from the Materials Project"}, "notes_on_the_results": {"notes": ["There are no elastic constants in r²SCAN0. It has moments and next to no gap there, and r²SCAN doesn't end in one state on the two k-meshes, so it can't correct for the coarse one."]}}